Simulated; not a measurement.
{"formula": "C4H12Cl4FeN", "space_group": "Pma2", "property": "effective masses", "method": {"name": "r²SCAN+rVV10 without spin–orbit coupling or phonons, as the bare bands' conductivity masses, averaged over each edge's carriers at 300 K", "program": "The DFT code and BoltzTraP2 26.3.1"}, "notes": ["A carrier's mass is the harmonic mean over directions.", "The distance to the next band is the least at one k-point, among the states within 0.1 eV of the edge.", "The moments are held in their order, which a real crystal may have lost at 300 K. Another order, even of nearly the same energy, can halve or double a heavy mass.", "Values are capped at 50 mₑ. A heavier mass is only rough, and the interpolation's noise can make it far too light.", "Coordinates of k are in the reciprocal axes of the conventional cell.", "The remaining notes are on the crystal's structure and ground state.", "Without a U, the gap in r²SCAN+rVV10 of a compound with moments on an open d shell can be several times too narrow.", "r²SCAN+rVV10 can choose the wrong magnetic order, or give one to a crystal that really has none."], "caution": "Some of these results are doubtful; see the notes after them.", "values": {"electron_mass_mₑ": 21, "electron_masses_by_direction_mₑ": {"along c": 11, "along b": 19, "along a": "over 50"}, "electron_density_of_states_mass_mₑ": 10, "effective_density_of_conduction_states_at_300_K_per_cm3": 8.2e+20, "conduction_bottom_at": "zone-boundary point k = (0.5, 0.5, 0.5)", "distance_to_the_next_conduction_band_of_its_spin_eV": 0.0, "hole_mass_mₑ": 4.8, "hole_masses_by_direction_mₑ": {"along c": 1.7, "along b": "over 50", "along a": "over 50"}, "hole_density_of_states_mass_mₑ": 6.5, "effective_density_of_valence_states_at_300_K_per_cm3": 4.1e+20, "valence_top_at": "zone-boundary point k = (0.5, 0, 0)", "distance_to_the_next_valence_band_of_its_spin_eV": 0.03}, "structure": {"cell": {"a": 13.864, "b": 6.358, "c": 6.192}, "sites": [["N", "2a", 0, 0, 0.0221], ["H", "4d", 0.088, 0.1378, 0.261], ["H", "4d", 0.035, 0.7773, 0.2628], ["H", "4d", 0.0634, 0.8114, 0.7801], ["H", "4d", 0.0465, 0.3138, 0.0582], ["H", "4d", 0.1437, 0.8962, 0.9873], ["H", "4d", 0.1041, 0.0787, 0.7865], ["Fe", "2c", 0.25, 0.5704, 0.4288], ["C", "4d", 0.0266, 0.1824, 0.1618], ["C", "4d", 0.0841, 0.9425, 0.883], ["Cl", "2c", 0.25, 0.4788, 0.088], ["Cl", "2c", 0.25, 0.9185, 0.4412], ["Cl", "4d", 0.1193, 0.4503, 0.5849]], "relaxed_in": "r²SCAN+rVV10", "starting_structure": "a calculated one from the Materials Project"}, "ground_state": {"method": "r²SCAN+rVV10", "program": "dft", "energy_above_hull_meV_per_atom": 70, "magnetic_order": "antiferromagnetic"}, "notes_on_the_results": {"notes": ["Electrons, whose edge lies at the zone-boundary point k = (0.5, 0.5, 0.5): 11.1 mₑ along c, 19.1 along b and 1900 along a, with a harmonic mean of 21.0. Their density-of-states mass, with all bands and valleys, is 10.2 mₑ. At the edge's own wavevector, the next band of its spin lies 0.06 eV higher. Among the states within 0.1 eV of the edge, that vertical distance falls to zero.", "Holes, whose edge lies at the zone-boundary point k = (0.5, 0, 0): 1.66 mₑ along c, 50 along b and 150 along a, with a harmonic mean of 4.78. Their density-of-states mass, with all bands and valleys, is 6.46 mₑ. At the edge's own wavevector, the next band of its spin lies 0.18 eV lower. Among the states within 0.1 eV of the edge, that vertical distance falls to about 0.03 eV.", "HSE06 puts the valence top at Γ, so the holes' masses may differ from these.", "The gap of these bands, 2.26 eV, is well under HSE06's, 3.79, but HSE06 can overstate the gaps of such compounds, so either may be the nearer."], "on_the_method": {"known_error": "We have no test on magnets or on crystals of molecules or on bands as narrow as its electrons' and holes', whose masses depend strongly on the functional, and whose real carriers often hop as small polarons."}}, "run_times": {"this_property": ["r²SCAN+rVV10 single point with band energies, 6 runs (44 atoms, 72 k-points, spin-polarised): from 55 s (bands at 1 k-point) to 7.0 min (bands at 320 k-points) on 16 vCPUs (Intel Xeon), summing to 22 min.", "BoltzTraP2, band interpolation and Boltzmann transport (44 atoms, 16 bands, 513 irreducible k-points): 6 s on 4 vCPUs (Intel Xeon).", "Together these used 5.8 vCPU-hours."]}}